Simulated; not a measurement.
{"series": "Ions by the loss of Cp from ZrCpHₙ, in the gas", "what_changes": "the number of H ligands, n", "about": "These values are gathered from the members' own records, and the series may have further members that aren't given here. A pair of members is compared in the methods that have both. The methods disagree on it if two put it in opposite orders, each by more than any stated margin, and it's otherwise too close to tell if one is within that margin. Signs are counted likewise. A percentage is null where the mean size is within the margin. Agreement between methods doesn't show that they're right.", "quantities": [{"quantity": "the threshold at 0 K of dissociative attachment, with the electron on what is lost, in eV", "methods_and_checks": ["A threshold is the least energy that an electron has to bring for the parts at rest, with no barrier or resonance calculated, and a negative one means that the step gives out energy. Single points in PySCF, in a triple-zeta basis with diffuse functions (quadruple zeta for CCSD(T)), on ωB97X-D3(BJ) structures, with a shared spin–orbit shift and, unless the value is vertical, zero-point energy. A member may never have been made. Each ion has the lowest form that any start reached. Other isomers weren't searched for, and may lie lower. Thresholds of attachment aren't checked against measurements."], "members": [{"member": "e⁻ + ZrCp → Zr + Cp⁻", "note": "The doublet of ZrCp lies too close to its quartet to be sure of its spin. One determinant may give only part of the spin–orbit lowering of the free Zr, so thresholds that produce it may be too high.", "ωB97M-V": 2.2, "PBE0-D3(BJ)": 2.71, "r²SCAN-D4": 2.6, "B2GP-PLYP-D3(BJ)": 2.26, "CCSD(T)": 2.22}, {"member": "e⁻ + ZrCpH → ZrH + Cp⁻", "note": "The doublet of ZrH lies too close to its quartet to be sure of its spin.", "ωB97M-V": 2.95, "PBE0-D3(BJ)": 2.89, "r²SCAN-D4": 2.77, "B2GP-PLYP-D3(BJ)": 3.12, "CCSD(T)": 3.14}, {"member": "e⁻ + ZrCpH2 → ZrH2 + Cp⁻", "ωB97M-V": 2.93, "PBE0-D3(BJ)": 2.86, "r²SCAN-D4": 2.77, "B2GP-PLYP-D3(BJ)": 3.02, "CCSD(T)": 3.05}, {"member": "e⁻ + ZrCpH3 → ZrH3 + Cp⁻", "ωB97M-V": 2.9, "PBE0-D3(BJ)": 2.89, "r²SCAN-D4": 2.82, "B2GP-PLYP-D3(BJ)": 3.02, "CCSD(T)": 3.01}], "agreement": {"margin": 0.05, "all methods": {"on_each_member's_sign": {"agree": 4, "disagree": 0}, "on_each_pair's_order": {"agree": 3, "disagree": 0, "too_close_to_tell": 3}}, "PBE0-D3(BJ) against ωB97M-V": {"on_each_member's_sign": {"agree": 4, "disagree": 0}, "on_each_pair's_order": {"agree": 3, "disagree": 0, "too_close_to_tell": 3}, "mean_difference": 0.0925, "mean_absolute_difference_as_percent_of_the_mean_size": 5.9, "mean_absolute_difference_in_changes_between_members_as_percent_of_their_mean_size": 78.5}, "r²SCAN-D4 against ωB97M-V": {"on_each_member's_sign": {"agree": 4, "disagree": 0}, "on_each_pair's_order": {"agree": 3, "disagree": 0, "too_close_to_tell": 3}, "mean_difference": -0.005, "mean_absolute_difference_as_percent_of_the_mean_size": 7.5, "mean_absolute_difference_in_changes_between_members_as_percent_of_their_mean_size": 79.8}, "B2GP-PLYP-D3(BJ) against ωB97M-V": {"on_each_member's_sign": {"agree": 4, "disagree": 0}, "on_each_pair's_order": {"agree": 3, "disagree": 0, "too_close_to_tell": 3}, "mean_difference": 0.11, "mean_absolute_difference_as_percent_of_the_mean_size": 4.0, "mean_absolute_difference_in_changes_between_members_as_percent_of_their_mean_size": 15.8}, "CCSD(T) against ωB97M-V": {"on_each_member's_sign": {"agree": 4, "disagree": 0}, "on_each_pair's_order": {"agree": 3, "disagree": 0, "too_close_to_tell": 3}, "mean_difference": 0.11, "mean_absolute_difference_as_percent_of_the_mean_size": 4.0, "mean_absolute_difference_in_changes_between_members_as_percent_of_their_mean_size": 22.8}}}, {"quantity": "the threshold at 0 K of dissociative ionisation, in eV", "methods_and_checks": ["A threshold is the least energy that an electron has to bring for the parts at rest, with no barrier or resonance calculated, and a negative one means that the step gives out energy. Single points in PySCF, in a triple-zeta basis with diffuse functions (quadruple zeta for CCSD(T)), on ωB97X-D3(BJ) structures, with a shared spin–orbit shift and, unless the value is vertical, zero-point energy. A member may never have been made. Each ion has the lowest form that any start reached. Other isomers weren't searched for, and may lie lower. The check that follows covers only the members that are marked as within it. On 16 measured thresholds of dissociative ionisation (of halomethanes, three hydrides and three carbonyls), ωB97M-V is off by a mean of 0.25 eV (2.1%), which passes the limit of 3% that was set beforehand, as do its trends."], "members": [{"member": "e⁻ + ZrCp → Zr⁺ + Cp + 2 e⁻", "note": "The doublet of ZrCp lies too close to its quartet to be sure of its spin. One determinant may give only part of the spin–orbit lowering of the free Zr⁺, so thresholds that produce it may be too high.", "ωB97M-V": 10.54, "PBE0-D3(BJ)": 10.77, "r²SCAN-D4": 10.65, "B2GP-PLYP-D3(BJ)": 10.61, "CCSD(T)": 10.66}, {"member": "e⁻ + ZrCpH → ZrH⁺ + Cp + 2 e⁻", "note": "ωB97M-V is 0.36 eV from CCSD(T) for this value, so the main value is unsure.", "ωB97M-V": 11.15, "PBE0-D3(BJ)": 11.28, "r²SCAN-D4": 11.26, "B2GP-PLYP-D3(BJ)": 11.46, "CCSD(T)": 11.51}, {"member": "e⁻ + ZrCpH2 → ZrH2⁺ + Cp + 2 e⁻", "ωB97M-V": 11.58, "PBE0-D3(BJ)": 11.62, "r²SCAN-D4": 11.61, "B2GP-PLYP-D3(BJ)": 11.82, "CCSD(T)": 11.83}, {"member": "e⁻ + ZrCpH3 → ZrH3⁺ + Cp + 2 e⁻", "ωB97M-V": 12.09, "PBE0-D3(BJ)": 12.08, "r²SCAN-D4": 12.02, "B2GP-PLYP-D3(BJ)": 12.29, "CCSD(T)": 12.24}], "agreement": {"margin": 0.05, "all methods": {"on_each_member's_sign": {"agree": 4, "disagree": 0}, "on_each_pair's_order": {"agree": 6, "disagree": 0}}, "PBE0-D3(BJ) against ωB97M-V": {"on_each_member's_sign": {"agree": 4, "disagree": 0}, "on_each_pair's_order": {"agree": 6, "disagree": 0}, "mean_difference": 0.0975, "mean_absolute_difference_as_percent_of_the_mean_size": 0.9, "mean_absolute_difference_in_changes_between_members_as_percent_of_their_mean_size": 15.9}, "r²SCAN-D4 against ωB97M-V": {"on_each_member's_sign": {"agree": 4, "disagree": 0}, "on_each_pair's_order": {"agree": 6, "disagree": 0}, "mean_difference": 0.045, "mean_absolute_difference_as_percent_of_the_mean_size": 0.7, "mean_absolute_difference_in_changes_between_members_as_percent_of_their_mean_size": 12.2}, "B2GP-PLYP-D3(BJ) against ωB97M-V": {"on_each_member's_sign": {"agree": 4, "disagree": 0}, "on_each_pair's_order": {"agree": 6, "disagree": 0}, "mean_difference": 0.205, "mean_absolute_difference_as_percent_of_the_mean_size": 1.8, "mean_absolute_difference_in_changes_between_members_as_percent_of_their_mean_size": 15.0}, "CCSD(T) against ωB97M-V": {"on_each_member's_sign": {"agree": 4, "disagree": 0}, "on_each_pair's_order": {"agree": 6, "disagree": 0}, "mean_difference": 0.22, "mean_absolute_difference_as_percent_of_the_mean_size": 1.9, "mean_absolute_difference_in_changes_between_members_as_percent_of_their_mean_size": 16.1}}}, {"quantity": "the threshold at 0 K of dissociative attachment, with the electron on what remains, in eV", "methods_and_checks": ["A threshold is the least energy that an electron has to bring for the parts at rest, with no barrier or resonance calculated, and a negative one means that the step gives out energy. Single points in PySCF, in a triple-zeta basis with diffuse functions (quadruple zeta for CCSD(T)), on ωB97X-D3(BJ) structures, with a shared spin–orbit shift and, unless the value is vertical, zero-point energy. A member may never have been made. Each ion has the lowest form that any start reached. Other isomers weren't searched for, and may lie lower. Thresholds of attachment aren't checked against measurements."], "members": [{"member": "e⁻ + ZrCp → Zr⁻ + Cp", "note": "The doublet of ZrCp lies too close to its quartet to be sure of its spin. One determinant may give only part of the spin–orbit lowering of the free Zr⁻, so thresholds that produce it may be too high.", "ωB97M-V": 3.69, "PBE0-D3(BJ)": 3.84, "r²SCAN-D4": 3.62, "B2GP-PLYP-D3(BJ)": 3.9, "CCSD(T)": 3.72}, {"member": "e⁻ + ZrCpH → ZrH⁻ + Cp", "note": "In the reference determinant of B2GP-PLYP-D3(BJ), ZrH⁻ is a mixture of spins (⟨S²⟩ is 2.27, against 2.00 for a pure triplet), which makes B2GP-PLYP-D3(BJ) less sure.", "ωB97M-V": 3.98, "PBE0-D3(BJ)": 4.01, "r²SCAN-D4": 3.85, "B2GP-PLYP-D3(BJ)": 4.26, "CCSD(T)": 4.01}, {"member": "e⁻ + ZrCpH2 → ZrH2⁻ + Cp", "note": "In the reference determinant of B2GP-PLYP-D3(BJ), ZrH2⁻ is a mixture of spins (⟨S²⟩ is 1.32, against 0.75 for a pure doublet), which makes B2GP-PLYP-D3(BJ) less sure.", "ωB97M-V": 4.01, "PBE0-D3(BJ)": 3.98, "r²SCAN-D4": 3.82, "B2GP-PLYP-D3(BJ)": 4.28, "CCSD(T)": 4.0}, {"member": "e⁻ + ZrCpH3 → ZrH3⁻ + Cp", "note": "The singlet of ZrH3⁻ lies too close to its triplet to be sure of its spin.", "ωB97M-V": 3.96, "PBE0-D3(BJ)": 3.84, "r²SCAN-D4": 3.68, "B2GP-PLYP-D3(BJ)": 4.23, "CCSD(T)": 4.11}], "agreement": {"margin": 0.05, "all methods": {"on_each_member's_sign": {"agree": 4, "disagree": 0}, "on_each_pair's_order": {"agree": 2, "disagree": 2, "too_close_to_tell": 2}}, "PBE0-D3(BJ) against ωB97M-V": {"on_each_member's_sign": {"agree": 4, "disagree": 0}, "on_each_pair's_order": {"agree": 2, "disagree": 0, "too_close_to_tell": 4}, "mean_difference": 0.0075, "mean_absolute_difference_as_percent_of_the_mean_size": 2.1, "mean_absolute_difference_in_changes_between_members_as_percent_of_their_mean_size": 88.8}, "r²SCAN-D4 against ωB97M-V": {"on_each_member's_sign": {"agree": 4, "disagree": 0}, "on_each_pair's_order": {"agree": 3, "disagree": 0, "too_close_to_tell": 3}, "mean_difference": -0.167, "mean_absolute_difference_as_percent_of_the_mean_size": 4.3, "mean_absolute_difference_in_changes_between_members_as_percent_of_their_mean_size": 70.4}, "B2GP-PLYP-D3(BJ) against ωB97M-V": {"on_each_member's_sign": {"agree": 4, "disagree": 0}, "on_each_pair's_order": {"agree": 3, "disagree": 0, "too_close_to_tell": 3}, "mean_difference": 0.258, "mean_absolute_difference_as_percent_of_the_mean_size": 6.6, "mean_absolute_difference_in_changes_between_members_as_percent_of_their_mean_size": 21.4}, "CCSD(T) against ωB97M-V": {"on_each_member's_sign": {"agree": 4, "disagree": 0}, "on_each_pair's_order": {"agree": 3, "disagree": 0, "too_close_to_tell": 3}, "mean_difference": 0.05, "mean_absolute_difference_as_percent_of_the_mean_size": 1.4, "mean_absolute_difference_in_changes_between_members_as_percent_of_their_mean_size": 49.0}}}]}